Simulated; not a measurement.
{"formula": "SrCo6O11", "space_group": "P6_3/mmc", "property": "phonon spectrum", "method": {"name": "harmonic phonons by finite displacements in r²SCAN+U", "program": "The DFT code for the forces and phonopy 4.13 for the interpolation, with our own scripts for the force constants and sums", "known_error": "In our tests of r²SCAN on magnetic insulators, mostly with a U, the highest optical frequency at Γ, without any longitudinal shift, was typically 1% from the measured one and at worst 35% (17 crystals), and the entropy, which lacks the spins' part, up to 22% too low (4)."}, "notes": ["The force constants are from frozen waves at 6 distinct wavevectors, on a superlattice that is at least 11 Å across.", "Its magnetic state has less symmetry than its space group, as has any distortion that comes with it, which can split modes, and where it makes two kinds of one named point, the softer is listed.", "The LO–TO splitting is from Born charges and ε∞ found by perturbation theory with PBEsol+U, on the crystal as relaxed in PBEsol+U, with a U of 3.32 eV on Co, so the longitudinal modes and the highest frequency are less sure than the rest.", "The sums over the modes are given whether or not the crystal survives to each temperature, and leave out anharmonicity, thermal expansion and the spins' part.", "An instability between the calculated wavevectors could be missed, as could a weak one to a uniform strain.", "The Debye temperature is that of a Debye spectrum with the same mean frequency, and can lie far from the usual one, which rests on the sound waves.", "The dispersion's lines are in the reciprocal axes of the conventional cell, and run from Γ up to the wave that doubles the primitive cell. A point with * is interpolated, which is least sure for the lowest branches, and can make a real mode imaginary. At ζ = 0 the longitudinal modes have their shift for that direction. The moments make some equivalent directions unlike. Each line is only one of those, and its indices don't say which. Only the lowest and the highest modes are listed, and … stands for the rest.", "The remaining notes are on the crystal's structure and ground state.", "In our tests on oxides, the gap in r²SCAN with a U missed measured ones by 0.5 eV on average, and was about as often too wide as too narrow.", "r²SCAN+U can choose the wrong magnetic order, or give one to a crystal that really has none."], "structure": {"cell": {"a": 5.594, "c": 12.728}, "sites": [["Sr", "2c", "1/3", "2/3", 0.25], ["Co", "2d", "1/3", "2/3", 0.75], ["Co", "4e", 0, 0, 0.1498], ["Co", "6g", 0.5, 0, 0], ["O", "4f", "1/3", "2/3", 0.5781], ["O", "6h", 0.8574, 0.7148, 0.25], ["O", "12k", 0.176, 0.352, 0.0781]], "relaxed_in": "r²SCAN+U (U = 2.3 eV on Co)", "starting_structure": "a calculated one from the Materials Project"}, "values": {"has_imaginary_modes": false, "highest_frequency_cm-1": 787, "optical_frequencies_at_gamma_cm-1": [93, 93, 101, 101, 107, 111, 125, 126, 154, 160, 169, 170, 171, 174, 188, 188, 190, 208, 244, 251, 255, 256, 269, 269, 272, 276, 277, 282, 283, 299, 300, 303, 304, 308, 308, 350, 353, 359, 360, 382, 391, 397, 398, 399, 404, 405, 415, 427, 427, 428, 431, 452, 454, 473, 480, 483, 488, 494, 499, 501, 504, 507, 511, 512, 516, 519, 519, 521, 523, 544, 549, 559, 562, 562, 565, 568, 575, 576, 576, 576, 592, 615, 615, 616, 616, 616, 617, 620, 621, 621, 629, 643, 649, 662, 662, 662, 663, 698, 707, 725, 726, 730, 730, 783, 784], "frequencies_at_zone_boundary_cm-1": {"A": [52, 52, 53, 53, 89, 89, 110, 110, 121, 121, 122, 122, 174, 174, 177, 177, 178, 178, 182, 182, 248, 248, 249, 249, 262, 262, 263, 263, 279, 279, 280, 280, 303, 303, 304, 304, 320, 320, 321, 321, 386, 386, 393, 393, 394, 394, 404, 404, 405, 405, 406, 406, 446, 446, 448, 448, 476, 476, 487, 487, 501, 501, 504, 504, 510, 510, 515, 515, 519, 519, 522, 522, 547, 547, 560, 560, 563, 563, 575, 575, 576, 576, 591, 591, 615, 615, 616, 616, 618, 618, 619, 619, 625, 625, 646, 646, 662, 662, 663, 663, 707, 707, 726, 726, 730, 730, 783, 783], "M": [108, 109, 110, 113, 123, 125, 127, 128, 140, 156, 161, 165, 166, 168, 176, 204, 207, 212, 213, 215, 232, 249, 250, 256, 257, 258, 259, 266, 273, 273, 280, 283, 283, 306, 306, 306, 318, 320, 321, 324, 328, 333, 338, 359, 367, 372, 394, 399, 402, 410, 411, 418, 426, 447, 450, 458, 472, 484, 490, 499, 502, 503, 505, 507, 522, 523, 525, 526, 533, 534, 543, 548, 551, 552, 555, 559, 568, 573, 574, 575, 586, 597, 597, 597, 598, 598, 601, 614, 617, 618, 624, 627, 640, 640, 644, 644, 652, 654, 656, 657, 681, 685, 726, 727, 738, 739, 785, 787], "L": [110, 110, 110, 111, 121, 121, 130, 130, 150, 150, 164, 164, 165, 165, 186, 187, 209, 209, 227, 227, 234, 235, 245, 246, 258, 258, 269, 269, 278, 278, 282, 282, 289, 289, 304, 304, 319, 319, 324, 324, 332, 334, 342, 343, 377, 378, 386, 387, 404, 405, 416, 417, 435, 436, 454, 454, 480, 481, 494, 496, 501, 502, 505, 506, 522, 522, 529, 530, 535, 536, 544, 545, 554, 554, 555, 557, 570, 570, 573, 574, 590, 591, 596, 597, 599, 599, 607, 608, 617, 617, 626, 627, 639, 639, 644, 644, 651, 652, 655, 656, 683, 684, 727, 729, 736, 738, 784, 784]}, "dispersion_cm-1": {"(ζ, 0, 0)": {"ζ = 0": [0, 0, 0, 93, 93, 101, 101, 107, 111, 125, 128, 154, 160, 169, 170, 171, 174, 188, "…", 729, 730, 737, 783, 784], "ζ = 1/4*": [68, 73, 107, 110, 111, 116, 119, 125, 125, 128, 148, 153, 156, 164, 165, "…", 729, 734, 737, 783, 784], "ζ = 1/2": [108, 108, 110, 112, 123, 125, 127, 129, 141, 157, 161, 165, 166, 169, 176, "…", 730, 736, 738, 783, 785]}, "(ζ, ζ, 0)": {"ζ = 0": [0, 0, 0, 93, 93, 101, 101, 107, 111, 126, 128, 154, 160, 169, 170, 171, 174, 188, "…", 727, 730, 739, 783, 784], "ζ = 1/3*": [111, 111, 113, 117, 123, 123, 128, 128, 160, 162, 166, 178, 186, 188, 191, 214, "…", 728, 738, 738, 784, 786], "ζ = 1/2": [108, 108, 110, 112, 123, 125, 127, 129, 141, 157, 161, 165, 166, 169, 176, "…", 730, 736, 738, 783, 785]}, "(0, 0, ζ)": {"ζ = 0": [0, 0, 0, 93, 93, 101, 101, 107, 111, 125, 126, 154, 169, 170, 171, 172, 174, 188, "…", 726, 730, 730, 783, 784], "ζ = 1/4*": [27, 27, 46, 76, 76, 108, 110, 113, 113, 124, 125, 130, 171, 172, 173, "…", 726, 730, 730, 783, 783], "ζ = 1/2": [52, 52, 53, 53, 89, 89, 110, 110, 121, 121, 122, 122, 174, 174, 177, 177, 178, 178, 182, 182, 248, 248, 249, 249, 262, 262, 263, 263, 279, 279, "…", 663, 663, 707, 707, 726, 726, 730, 730, 783, 783]}}, "density_of_states": {"bin_width_cm-1": 40, "percent_of_modes": [0, 1, 5, 5, 5, 5, 8, 6, 5, 5, 5, 3, 8, 9, 8, 9, 6, 1, 4, 2]}, "mean_frequency_cm-1": 426, "mean_frequency_by_element_cm-1": {"Sr": 129, "Co": 327, "O": 507}, "debye_temperature_of_the_mean_frequency_K": 817, "widest_gap_cm-1": 43, "branch_groups": [{"branches": 102, "range_cm-1": [0, 707], "kinetic_energy_percent": {"O": 59, "Co": 35}}, {"branches": 4, "range_cm-1": [725, 740], "kinetic_energy_percent": {"O": 90}}, {"branches": 2, "range_cm-1": [783, 787], "kinetic_energy_percent": {"O": 95}}], "zero_point_energy_meV_per_atom": 79.2, "vibrational_free_energy_meV_per_atom": {"50 K": 79, "100 K": 78, "200 K": 73, "298 K": 61, "600 K": -9, "1000 K": -156}, "vibrational_entropy_J_per_K_mol_atoms": {"50 K": 0.5, "100 K": 2.7, "200 K": 8.6, "298 K": 14.7, "600 K": 28.9, "1000 K": 40.9}, "isochoric_heat_capacity_J_per_K_mol_atoms": {"50 K": 1.5, "100 K": 5.2, "200 K": 12.7, "298 K": 17.4, "600 K": 22.6, "1000 K": 24.0}, "isochoric_specific_heat_at_298_K_J_per_g_K": 0.508, "mean_on_site_force_constant_N_per_m": {"Sr": 94, "Co": 455, "O": 266}, "rms_displacement_along_one_axis_at_298_K_Å": {"Sr": 0.077, "Co": 0.054, "O": 0.065}, "rms_displacement_along_one_axis_at_0_K_Å": {"Sr": 0.04, "Co": 0.034, "O": 0.05}, "rms_displacement_by_axis_at_298_K_Å": {"Sr": {"c": 0.073, "perpendicular to c": 0.079}, "Co": {"c": 0.062, "perpendicular to c": 0.05}, "O": {"c": 0.066, "perpendicular to c": 0.065}}}, "ground_state": {"method": "r²SCAN+U", "program": "dft", "energy_above_hull_meV_per_atom": 40, "magnetic_order": "antiferromagnetic", "kind_of_order_is_decided_in_this_method": false}, "notes_on_the_results": {"notes": ["The optical frequencies at Γ are without the shift of the longitudinal modes, which takes none above the highest.", "The zone's boundary is listed only where a wave doubles the cell. The softest mode there has 56% of its kinetic energy on Co, 28% on O and 17% on Sr, and moves the atoms mostly perpendicular to c.", "The forces are those of its calculated antiferromagnetic order at 0 K.", "The remaining notes are on the crystal's structure and ground state.", "Another structure of this formula, one from the Materials Project in space group P6_3/mmc, which starts out like the crystal and relaxes to a lower minimum, lies 15 meV per atom below the crystal."]}, "run_times": {"this_property": ["r²SCAN+U single point, 91 runs (72 atoms, 96 k-points, spin-polarised): 4.7 to 13 min each on 16 vCPUs (AMD EPYC), summing to 12 h.", "r²SCAN+U single point, 167 runs (144 atoms, 48 k-points, spin-polarised): 6.6 to 13 min each on 32 vCPUs (AMD EPYC), summing to 25 h.", "PBEsol+U single point, 4 runs (72 atoms, spin-polarised): from 35 s (16 k-points) to 2.1 min (64 k-points) on 16 vCPUs (AMD EPYC), summing to 5.1 min.", "PBEsol+U search for the lowest filling of the orbitals (72 atoms, 4 k-points, spin-polarised, light settings): 3.7 min on 16 vCPUs (AMD EPYC).", "PBEsol+U relaxation (72 atoms, 36 k-points, spin-polarised, 6 steps): 2.1 min on 16 vCPUs (AMD EPYC).", "PBEsol+U single point with band energies, 2 runs (72 atoms, 60 k-points, spin-polarised): 4.4 min (bands at 34 k-points) and 5.2 min (bands at 69 k-points) on 16 vCPUs (AMD EPYC).", "PBEsol+U DFPT permittivity and Born charges with their ground state (72 atoms, 60 k-points, 240-point k-mesh for the field's response in a reduced basis, spin-polarised): 2.0 h on 32 vCPUs (Intel Xeon).", "phonopy, phonon spectrum and thermal properties from given force constants (36 atoms): 14 s on 4 vCPUs (AMD EPYC).", "phonopy, phonon density of states from given force constants (36 atoms): 6 s on 4 vCPUs (AMD EPYC).", "phonopy, phonon dispersion from given force constants (36 atoms): 3 s on 4 vCPUs (AMD EPYC).", "Together these used 1054 vCPU-hours."]}}